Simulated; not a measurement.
{"defect": "a vacancy of Ti", "place": "in the electrode's outer plane at interface 1", "stack": "monoclinic ZrO₂(010) between TiN(001) electrodes with 5.5 more O per nm²", "series": ["The electrode's outermost Ti site at interface 1, in a stack of monoclinic ZrO₂(010) between TiN(001) electrodes with 5.5 more O per nm², by what takes it", "A vacancy of Ti, in a stack of monoclinic ZrO₂(010) between TiN(001) electrodes with 5.5 more O per nm², by its depth"], "model": "The clean cell has 300 atoms and an area of 108 Å², with sides of 10.7 and 10.8 Å. It repeats the electrode and the oxide with no vacuum, so it's a shorted capacitor with two interfaces, whose outer planes of metal are 22.0 Å apart. The electrode is 5 atomic planes of rock-salt TiN(001). It's strained by +3.3% and −2.3% in the plane, to fit the oxide, which has r²SCAN's lattice. The oxide has 6 O atoms beyond its formula for each interface. From interface 1 to 2, its planes of 8 cations have 14, 16, 16, 16, 16, 16, 16 and 14 O atoms before, between and after them. The learned potential PET-MAD annealed its faces from 2200 K, with springs that kept the electrode whole and the layers from mixing. r²SCAN took the lowest of 3 such stacks, tried 14 local disturbances on it (none of the last round lowered it by over 0.06 eV), and relaxed its atoms and period. It is one model, and a real interface has many structures.", "method": "Plane-wave PAW DFT, with waves that fade out about a cutoff of 510 eV and end at 561, a shifted 2×2×1 k-mesh and 0.2 eV of Gaussian smearing, extrapolated to none. The meta-GGA r²SCAN relaxed all the atoms. The screened hybrid HSE06, the meta-GGA LAK and the GGA PBEsol are single points on its structures. Each functional's last run had a search for lower electronic states, and a free spin unless a note says otherwise. A hybrid gives the oxide the widest gap of these, and is the least suited to the metal. The learned potential PET-MAD relaxed 27 starts at this site. r²SCAN relaxed 3 of the resulting forms. Before r²SCAN's lowest form was chosen, another learned potential relaxed 64 distortions of the best so far, which gave no new form to try. The lattice is the clean stack's. Every formation energy includes r²SCAN's step to a 4×4×1 mesh, which is −0.05 eV. The oxide's band edges are its bulk's in the same functional, lined up by the potential at its inner atoms. The cell is neutral, so any charge on the defect comes from the electrodes, whose Fermi level sets it. Every value is for this cell's 9.2 × 10¹³ defects per cm², with no correction to a lone defect. Inside the oxide that density favours smaller charges, lowers a positive defect's levels and raises a negative one's. No value has vibrations or temperature.", "known_errors": "Against 10 measured barriers for electrons, in stacks with stoichiometric interfaces, HSE06 was 1.34 eV off on average (42% of their size), mostly too low. That failed our check, as it did no better between like cases than predicting no change. Against 8 measured barriers for electrons, in stacks with oxidised interfaces, HSE06 was 0.80 eV off on average (25% of their size), mostly too low. That failed our check, as it did no better between like cases than predicting no change. A defect's shift of the barrier had the measured sign in 9 of 9 cases in HSE06, as a median over sites, though 7 of those medians were under 0.1 eV. No formation energy or size of a shift was checked. Where this model's barriers differ from a real gate's, a defect inside the oxide can take another charge there, and its energy differs by about its charge times that. In r²SCAN, doubling the cell's area (at one k-point) lowered the formation energies of charged defects inside the oxide by 0.07 to 0.21 eV in HfO₂ (four cases, averaging 3.5% of their mean size) and by 0.4 to 0.5 eV in SiO₂ (three, 23%). It moved two in amorphous Al₂O₃ by −0.1 and +0.7 eV, the second of which had rebuilt the small cell's glass, and two at an interface by up to 0.06 eV. A harder search, from other random starts, agreed within 0.02 eV in 22 of 23 sampled cases, and lowered one O vacancy in a glass by 1.4 eV (23%). Both used only PET-MAD. Further starts from another learned potential lowered 5 of 50 cases by over 0.1 eV, by a median of 0.4 eV (19%) and up to 4.8, and the method says whether this case had those. No search annealed, so a lower form can still be missed, above all in a glass.", "conventions": "A formation energy exchanges atoms with hcp Ti. A solid element has its r²SCAN structure and no spin, and a hybrid's energy for a metal is a doubtful zero. Edges and peaks count from the Fermi level, and the near atoms' places from the defect, with z rising through the oxide from interface 1 to 2. The barrier runs from the Fermi level to the oxide's conduction edge. The bands' shift fades towards a far electrode because the two are shorted. The barrier's shift follows that of the bands back to the nearer interface, and a positive one raises the electrode's effective work function.", "the_site_in_the_clean_stack_in_r²SCAN": [{"atom": "Ti112", "bonds_angstrom": ["O 1.82", "N 2.06", "N 2.15", "N 2.16", "N 2.18", "N 2.27"], "bader_charge": 2.05}], "formation_energy_eV": {"HSE06": 4.29, "LAK": 3.77, "r²SCAN": 4.44, "PBEsol": 5.04}, "electron_barrier_of_the_clean_interface_eV": {"HSE06": 1.68, "LAK": 1.42, "r²SCAN": 1.39, "PBEsol": 1.18}, "shift_of_that_barrier_eV": {"HSE06": -0.02, "LAK": -0.02, "r²SCAN": -0.01, "PBEsol": 0.0}, "agreement_of_the_functionals": {"formation_energy": "the same sign in all, with a spread of 1.27 eV, or 29% of its mean size", "shift_of_the_barrier": "within 0.02 eV of zero in all, with a spread of 0.02 eV"}, "relaxed_structure": {"r²SCAN": {"bonds_angstrom": {"O290": {"Ti113": 1.78, "Zr129": 2.04}, "N101": {"Ti86": 1.93, "Ti113": 1.94, "Ti104": 2.06, "Ti105": 2.13}, "N100": {"Ti85": 1.94, "Ti103": 1.97, "Ti111": 2.14, "Ti104": 2.17}, "N108": {"Ti93": 1.98, "Ti120": 2.04, "Ti113": 2.05, "Ti119": 2.18}, "N107": {"Ti119": 1.99, "Ti92": 2.0, "Ti111": 2.03, "Ti118": 2.17}, "N80": {"Ti86": 2.08, "Ti64": 2.08, "Ti92": 2.08, "Ti93": 2.09, "Ti85": 2.14}}, "distances_across_the_vacancy_angstrom": {"N101–N80": {"now": 2.96, "clean": 2.87}, "N108–N107": {"now": 2.97, "clean": 2.87}, "O290–N108": {"now": 2.88, "clean": 2.89}, "N107–N80": {"now": 3.07, "clean": 2.91}, "N101–N100": {"now": 2.96, "clean": 2.93}, "O290–N101": {"now": 3.16, "clean": 2.96}}, "new_bonds_between_host_atoms_angstrom": {"Ti113–O126": 2.32, "Ti113–O290": 1.78}, "broken_bonds_angstrom": {"N81–Ti113": 3.33, "N102–Ti113": 3.3, "N109–Ti113": 3.64}, "largest_move_of_a_host_atom_angstrom": {"within 5 Å": 1.61, "beyond": 0.2}, "near_atoms_angstrom": {"Ti113": [-1.34, -0.75, 0.72], "O290": [-0.16, -0.28, 1.97], "N101": [-2.06, 0.67, -0.37], "N108": [-0.2, -2.19, -0.19], "N107": [2.25, -0.51, -0.28], "N80": [0.04, 0.01, -2.35], "N100": [0.4, 2.32, -0.28], "Ti111": [2.37, 1.51, -0.07], "Ti93": [-0.29, -2.04, -2.16], "Ti86": [-2.0, 0.41, -2.28], "Ti119": [1.92, -2.38, 0.32], "Ti85": [0.33, 2.13, -2.21], "Ti92": [2.08, -0.45, -2.27], "Ti104": [-1.72, 2.67, 0.02], "O125": [2.57, 1.07, 1.78], "Zr129": [1.64, -0.56, 2.88], "O126": [-2.86, 0.59, 1.84], "Ti105": [-4.1, 0.83, 0.19], "Ti103": [0.86, 4.12, 0.35], "Ti120": [-0.57, -4.19, -0.01], "Ti118": [4.31, -0.8, 0.33], "Ti64": [0.03, -0.02, -4.43]}}}, "other_minima_without_the_electronic_search": {"r²SCAN": [{"eV_higher": 0.3}]}, "electrons": {"HSE06": {"oxide_edges_nearest_the_defect_in_the_clean_stack_eV": {"valence": -3.53, "conduction": 1.68}, "bader_charges": {"O290": -1.22, "N101": -1.57, "N100": -1.58, "N108": -1.62, "N107": -1.55, "N80": -1.74}, "their_changes_from_the_clean_stack": {"O290": 0.0, "N101": 0.09, "N100": 0.12, "N108": 0.08, "N107": 0.13, "N80": 0.09}, "spin_on_the_near_atoms_muB": 0.0, "shift_of_the_oxide's_bands_eV_by_distance_from_that_interface": {"4 Å": -0.01, "8 Å": 0.0, "11 Å": 0.0, "14 Å": 0.02, "18 Å": 0.02}}, "LAK": {"oxide_edges_nearest_the_defect_in_the_clean_stack_eV": {"valence": -2.86, "conduction": 1.42}, "bader_charges": {"O290": -1.22, "N101": -1.57, "N100": -1.58, "N108": -1.62, "N107": -1.56, "N80": -1.76}, "their_changes_from_the_clean_stack": {"O290": 0.0, "N101": 0.1, "N100": 0.12, "N108": 0.09, "N107": 0.13, "N80": 0.09}, "spin_on_the_near_atoms_muB": 0.0, "shift_of_the_oxide's_bands_eV_by_distance_from_that_interface": {"4 Å": -0.01, "8 Å": 0.0, "11 Å": 0.01, "14 Å": 0.02, "18 Å": 0.03}}, "r²SCAN": {"oxide_edges_nearest_the_defect_in_the_clean_stack_eV": {"valence": -2.76, "conduction": 1.39}, "bader_charges": {"O290": -1.19, "N101": -1.52, "N100": -1.53, "N108": -1.57, "N107": -1.51, "N80": -1.7}, "their_changes_from_the_clean_stack": {"O290": 0.0, "N101": 0.1, "N100": 0.12, "N108": 0.08, "N107": 0.13, "N80": 0.09}, "spin_on_the_near_atoms_muB": 0.0, "shift_of_the_oxide's_bands_eV_by_distance_from_that_interface": {"4 Å": 0.0, "8 Å": 0.01, "11 Å": 0.01, "14 Å": 0.02, "18 Å": 0.03}}, "PBEsol": {"oxide_edges_nearest_the_defect_in_the_clean_stack_eV": {"valence": -2.41, "conduction": 1.18}, "bader_charges": {"O290": -1.14, "N101": -1.44, "N100": -1.45, "N108": -1.49, "N107": -1.42, "N80": -1.6}, "their_changes_from_the_clean_stack": {"O290": 0.0, "N101": 0.08, "N100": 0.11, "N108": 0.07, "N107": 0.12, "N80": 0.08}, "spin_on_the_near_atoms_muB": 0.0, "shift_of_the_oxide's_bands_eV_by_distance_from_that_interface": {"4 Å": 0.0, "8 Å": 0.01, "11 Å": 0.01, "14 Å": 0.03, "18 Å": 0.03}}}, "run_times": ["search of the defect's forms with the learned potential PET-MAD (299 atoms): 290 s on 16 vCPUs (Intel Xeon).", "relaxation with r²SCAN, 4 runs (299 to 300 atoms): 106 to 568 s each on 16 vCPUs (AMD EPYC, Intel Xeon, Intel Xeon 6975P-C).", "single point with r²SCAN, 4 runs (299 to 300 atoms): 220 to 858 s each on 32 vCPUs (AMD EPYC, Intel Xeon).", "relaxations with a learned potential, and not DFT (299 atoms): 14 s on one shared H100.", "single point with HSE06 (300 atoms): 459 s on one H200.", "single point with HSE06 (299 atoms): 425 s on one H100.", "single point with LAK, 2 runs (299 to 300 atoms): 577 to 979 s each on 32 vCPUs (AMD EPYC).", "single point with PBEsol, 2 runs (299 to 300 atoms): 418 to 1,432 s each on 32 vCPUs (AMD EPYC, AMD EPYC 9755)."]}